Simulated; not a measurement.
{"formula": "Nb3V2Mo", "space_group": "Cmmm", "property": "Bader charges", "method": {"name": "r²SCAN, with Bader's analysis of the density", "program": "our DFT code", "known_error": "In our tests on over 100 crystals, our DFT code's and VASP's mean charges of an element differed by 0.01 e in the median, and by about 0.3 e at most, in perchlorates, where our DFT code's match a calculation with all the electrons."}, "notes": ["Sites are numbered by element in the order of the structure's list, and are given only where an element's atoms differ by 0.05 e or more.", "A Bader charge is not an oxidation state: in a salt it's usually smaller, and in an alloy it also counts how the atoms share the space.", "Our own script averages the atoms' charges, and gives any maximum of the density on a bond between two like atoms of a non-metal or metalloid to those atoms.", "Electrons between the atoms, as in an electride, count as an atom's unless the density has a maximum there.", "The remaining notes are on the crystal's structure and ground state.", "r²SCAN can give a metal moments that are too large, or that the real one lacks, and can choose the wrong order.", "r²SCAN's large moments on V made several metals' volumes over 5% too large in our tests."], "caution": "The crystal's structure or ground state is in some doubt; see the notes after the results.", "structure": {"cell": {"a": 4.505, "b": 13.602, "c": 6.393}, "sites": [["Nb", "4k", 0, 0, 0.2519], ["Nb", "8n", 0, 0.3322, 0.2511], ["V", "2b", 0.5, 0, 0], ["V", "2c", 0.5, 0, 0.5], ["V", "4i", 0, 0.1676, 0], ["Mo", "4j", 0, 0.1646, 0.5]], "relaxed_in": "r²SCAN", "starting_structure": "a calculated one from the Alexandria database"}, "values": {"mean_charges_e": {"Nb": 0.14, "V": 0.19, "Mo": -0.79}, "charges_of_unlike_sites_e": {"Nb1": 0.07, "Nb2": 0.17, "V1": 0.07, "V2": 0.3, "V3": 0.19}, "mean_basin_volumes_Å3": {"Nb": 17.3, "V": 13.6, "Mo": 18.9}}, "ground_state": {"method": "r²SCAN", "program": "our DFT code", "energy_above_hull_meV_per_atom": 55, "magnetic_order": "antiferromagnetic"}, "notes_on_the_results": {"notes": ["The remaining notes are on the crystal's structure and ground state.", "In its magnetic order, a distortion shifts atoms by up to 0.01 Å, which is averaged out in the structure that is given."]}, "run_times": {"this_property": ["Our DFT code, r²SCAN single point with Bader charges (24 atoms, 288 k-points, spin-polarised): 3.1 min on 16 vCPUs (AMD EPYC)."]}}